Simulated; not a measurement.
{"formula": "CaC2O2N2", "space_group": "R3c", "property": "Raman spectrum", "method": {"name": "harmonic modes at Γ, from force constants, Born charges and Raman tensors by perturbation theory in r²SCAN, with Placzek's formula for a powder's areas at 532 nm and 300 K, off resonance", "program": "The DFT code, with our own scripts for the modes, their symmetries and their areas", "known_error": "In our tests on 40 insulators, half of 110 measured Raman lines were met within 1.4%, and nine in ten within 7%; the line of largest area was the one that is measured strongest in 8 of 10 crystals (whose spectra we took from memory), and no efficiency was set against a measured one."}, "notes": ["Strongest means of largest area. Widths aren't calculated, and a narrow line may stand taller.", "Only a few kinds of bond are examined in naming a mode's motion, so it may also stretch others.", "Stability away from Γ wasn't calculated.", "The remaining notes are on the crystal's structure and ground state.", "The gap in r²SCAN is typically 20 to 30% too narrow, by our tests."], "caution": "Some of these results are doubtful; see the notes after them.", "structure": {"cell": {"a": 11.503, "c": 12.074}, "sites": [["Ca", "18b", 0.0063, 0.3585, 0], ["C", "18b", 0.122, 0.0158, 0.1428], ["C", "18b", 0.1307, 0.0441, 0.883], ["O", "18b", 0.1261, 0.4242, 0.8152], ["O", "18b", 0.1663, 0.4086, 0.5448], ["N", "18b", 0.0165, 0.1263, 0.6417], ["N", "18b", 0.0461, 0.1353, 0.3842]], "relaxed_in": "r²SCAN", "starting_structure": "a calculated one from the Materials Project"}, "values": {"lines_allowed_by_symmetry": 61, "strongest_line_cm-1": 726, "strongest_line_percent_of_area": 13, "strongest_line_efficiency_1e-9_per_cm_per_sr": 34, "total_efficiency_1e-9_per_cm_per_sr": 260, "lines": [{"frequency_cm-1": 49, "symmetry": "E", "area_percent_of_strongest": null, "kinetic_energy_and_motion": "O 44%, Ca 34%"}, {"frequency_cm-1": 78, "symmetry": "E", "area_percent_of_strongest": 51, "kinetic_energy_and_motion": "Ca 38%, O 37%"}, {"frequency_cm-1": 101, "symmetry": "A1", "area_percent_of_strongest": 29, "kinetic_energy_and_motion": "O 68%, N 15%; turns C₃O₃N₃ groups"}, {"frequency_cm-1": 118, "symmetry": "A1", "area_percent_of_strongest": 4, "kinetic_energy_and_motion": "Ca 60%"}, {"frequency_cm-1": 140, "symmetry": "E", "area_percent_of_strongest": 45, "kinetic_energy_and_motion": "Ca 46%, O 26%, N 17%"}, {"frequency_cm-1": 149, "symmetry": "E", "area_percent_of_strongest": 7, "kinetic_energy_and_motion": "Ca 41%, O 23%, N 19%"}, {"frequency_cm-1": 156, "symmetry": "E", "area_percent_of_strongest": 30, "kinetic_energy_and_motion": "Ca 32%, O 32%, N 21%"}, {"frequency_cm-1": 158, "symmetry": "A1", "area_percent_of_strongest": 9, "kinetic_energy_and_motion": "Ca 85%"}, {"frequency_cm-1": 162, "symmetry": "E", "area_percent_of_strongest": 73, "kinetic_energy_and_motion": "Ca 42%, O 25%, N 22%"}, {"frequency_cm-1": 172, "symmetry": "E", "area_percent_of_strongest": 42, "kinetic_energy_and_motion": "O 33%, N 30%, Ca 19%"}, {"frequency_cm-1": 185, "symmetry": "A1", "area_percent_of_strongest": 1, "kinetic_energy_and_motion": "O 49%, Ca 20%, N 18%; turns C₃O₃N₃ groups"}, {"frequency_cm-1": 202, "symmetry": "E", "area_percent_of_strongest": 22, "kinetic_energy_and_motion": "Ca 42%, N 34%, O 19%"}, {"frequency_cm-1": 206, "symmetry": "E", "area_percent_of_strongest": 8, "kinetic_energy_and_motion": "Ca 47%, O 29%"}, {"frequency_cm-1": 222, "symmetry": "A1", "area_percent_of_strongest": 1, "kinetic_energy_and_motion": "Ca 54%, N 18%, O 17%"}, {"frequency_cm-1": 229, "symmetry": "E", "area_percent_of_strongest": 8, "kinetic_energy_and_motion": "Ca 38%, O 31%, N 25%"}, {"frequency_cm-1": 236, "symmetry": "E", "area_percent_of_strongest": 9, "kinetic_energy_and_motion": "Ca 57%, O 28%"}, {"frequency_cm-1": 243, "symmetry": "E", "area_percent_of_strongest": 21, "kinetic_energy_and_motion": "Ca 43%, N 37%"}, {"frequency_cm-1": 249, "symmetry": "A1", "area_percent_of_strongest": "<1", "kinetic_energy_and_motion": "O 37%, Ca 35%"}, {"frequency_cm-1": 254, "symmetry": "E", "area_percent_of_strongest": 6, "kinetic_energy_and_motion": "Ca 39%, N 29%, O 23%"}, {"frequency_cm-1": 263, "symmetry": "E", "area_percent_of_strongest": 13, "kinetic_energy_and_motion": "O 50%, N 33%"}, {"frequency_cm-1": 271, "symmetry": "A1", "area_percent_of_strongest": 2, "kinetic_energy_and_motion": "O 55%, N 29%; bends C₃O₃N₃ groups"}, {"frequency_cm-1": 289, "symmetry": "E", "area_percent_of_strongest": 15, "kinetic_energy_and_motion": "N 45%, O 28%, Ca 23%; bends C₃O₃N₃ groups"}, {"frequency_cm-1": 297, "symmetry": "E", "area_percent_of_strongest": 20, "kinetic_energy_and_motion": "N 46%, O 45%; bends C₃O₃N₃ groups"}, {"frequency_cm-1": 322, "symmetry": "E", "area_percent_of_strongest": 2, "kinetic_energy_and_motion": "N 75%, O 20%; bends C₃O₃N₃ groups"}, {"frequency_cm-1": 335, "symmetry": "A1", "area_percent_of_strongest": 1, "kinetic_energy_and_motion": "O 57%, N 36%; bends C₃O₃N₃ groups"}, {"frequency_cm-1": 452, "symmetry": "E", "area_percent_of_strongest": 2, "kinetic_energy_and_motion": "O 81%; bends C₃O₃N₃ groups"}, {"frequency_cm-1": 453, "symmetry": "E", "area_percent_of_strongest": 3, "kinetic_energy_and_motion": "O 80%; bends C₃O₃N₃ groups"}, {"frequency_cm-1": 481, "symmetry": "E", "area_percent_of_strongest": 10, "kinetic_energy_and_motion": "O 85%; bends C₃O₃N₃ groups"}, {"frequency_cm-1": 490, "symmetry": "E", "area_percent_of_strongest": 4, "kinetic_energy_and_motion": "O 84%; bends C₃O₃N₃ groups"}, {"frequency_cm-1": 617, "symmetry": "E", "area_percent_of_strongest": 13, "kinetic_energy_and_motion": "N 47%, O 29%, C 23%; bends C₃O₃N₃ groups"}, {"frequency_cm-1": 618, "symmetry": "E", "area_percent_of_strongest": 1, "kinetic_energy_and_motion": "N 47%, O 29%, C 24%; bends C₃O₃N₃ groups"}, {"frequency_cm-1": 629, "symmetry": "E", "area_percent_of_strongest": 9, "kinetic_energy_and_motion": "N 47%, O 29%, C 23%; bends C₃O₃N₃ groups"}, {"frequency_cm-1": 631, "symmetry": "E", "area_percent_of_strongest": 22, "kinetic_energy_and_motion": "N 46%, O 29%, C 23%; bends C₃O₃N₃ groups"}, {"frequency_cm-1": 718, "symmetry": "A1", "area_percent_of_strongest": 47, "kinetic_energy_and_motion": "O 74%, C 23%; bends C₃O₃N₃ groups"}, {"frequency_cm-1": 726, "symmetry": "A1", "area_percent_of_strongest": 100, "kinetic_energy_and_motion": "O 62%, C 27%; bends C₃O₃N₃ groups"}, {"frequency_cm-1": 743, "symmetry": "A1", "area_percent_of_strongest": 24, "kinetic_energy_and_motion": "O 40%, C 36%, N 24%; bends C₃O₃N₃ groups"}, {"frequency_cm-1": 757, "symmetry": "A1", "area_percent_of_strongest": 36, "kinetic_energy_and_motion": "O 39%, C 36%, N 25%; bends C₃O₃N₃ groups"}, {"frequency_cm-1": 791, "symmetry": "E", "area_percent_of_strongest": "<1", "kinetic_energy_and_motion": "C 84%; bends C₃O₃N₃ groups"}, {"frequency_cm-1": 806, "symmetry": "E", "area_percent_of_strongest": 2, "kinetic_energy_and_motion": "C 84%; bends C₃O₃N₃ groups"}, {"frequency_cm-1": 810, "symmetry": "E", "area_percent_of_strongest": 1, "kinetic_energy_and_motion": "C 84%; bends C₃O₃N₃ groups"}, {"frequency_cm-1": 824, "symmetry": "E", "area_percent_of_strongest": "<1", "kinetic_energy_and_motion": "C 84%; bends C₃O₃N₃ groups"}, {"frequency_cm-1": 827, "symmetry": "A1", "area_percent_of_strongest": "<1", "kinetic_energy_and_motion": "C 65%, N 32%; bends C₃O₃N₃ groups"}, {"frequency_cm-1": 860, "symmetry": "A1", "area_percent_of_strongest": 2, "kinetic_energy_and_motion": "C 66%, N 30%; bends C₃O₃N₃ groups"}, {"frequency_cm-1": 1004, "symmetry": "A1", "area_percent_of_strongest": 12, "kinetic_energy_and_motion": "N 97%; stretches C–N symmetrically"}, {"frequency_cm-1": 1018, "symmetry": "A1", "area_percent_of_strongest": 28, "kinetic_energy_and_motion": "N 98%; stretches C–N symmetrically"}, {"frequency_cm-1": 1153, "symmetry": "E", "area_percent_of_strongest": "<1", "kinetic_energy_and_motion": "N 65%, O 27%; stretches C–N"}, {"frequency_cm-1": 1153, "symmetry": "E", "area_percent_of_strongest": "<1", "kinetic_energy_and_motion": "N 65%, O 26%; stretches C–N"}, {"frequency_cm-1": 1155, "symmetry": "E", "area_percent_of_strongest": "<1", "kinetic_energy_and_motion": "N 65%, O 26%; stretches C–N"}, {"frequency_cm-1": 1156, "symmetry": "E", "area_percent_of_strongest": "<1", "kinetic_energy_and_motion": "N 65%, O 26%; stretches C–N"}, {"frequency_cm-1": 1261, "symmetry": "A1", "area_percent_of_strongest": 1, "kinetic_energy_and_motion": "N 53%, C 47%; stretches C–N antisymmetrically"}, {"frequency_cm-1": 1264, "symmetry": "A1", "area_percent_of_strongest": 1, "kinetic_energy_and_motion": "N 53%, C 47%; stretches C–N antisymmetrically"}, {"frequency_cm-1": 1415, "symmetry": "E", "area_percent_of_strongest": 2, "kinetic_energy_and_motion": "C 72%, O 18%; stretches C–O"}, {"frequency_cm-1": 1436, "symmetry": "E", "area_percent_of_strongest": 1, "kinetic_energy_and_motion": "C 72%, O 17%; stretches C–O"}, {"frequency_cm-1": 1444, "symmetry": "E", "area_percent_of_strongest": 8, "kinetic_energy_and_motion": "C 70%, O 18%; stretches C–O"}, {"frequency_cm-1": 1471, "symmetry": "E", "area_percent_of_strongest": 4, "kinetic_energy_and_motion": "C 71%, O 17%; stretches C–O"}, {"frequency_cm-1": 1489, "symmetry": "E", "area_percent_of_strongest": "<1", "kinetic_energy_and_motion": "C 65%, N 30%; stretches C–N"}, {"frequency_cm-1": 1512, "symmetry": "E", "area_percent_of_strongest": "<1", "kinetic_energy_and_motion": "C 64%, N 35%; stretches C–N"}, {"frequency_cm-1": 1519, "symmetry": "E", "area_percent_of_strongest": 5, "kinetic_energy_and_motion": "C 62%, N 36%; stretches C–N"}, {"frequency_cm-1": 1522, "symmetry": "E", "area_percent_of_strongest": 4, "kinetic_energy_and_motion": "C 62%, N 34%; stretches C–N"}, {"frequency_cm-1": 1545, "symmetry": "A1", "area_percent_of_strongest": "<1", "kinetic_energy_and_motion": "C 78%, O 21%; stretches C–O"}, {"frequency_cm-1": 1581, "symmetry": "A1", "area_percent_of_strongest": 9, "kinetic_energy_and_motion": "C 78%, O 21%; stretches C–O"}], "optical_modes_by_where_symmetry_allows_them": {"Raman and infrared": "20A1 + 41E", "neither Raman nor infrared": "21A2"}, "mean_electronic_permittivity": 3.14}, "ground_state": {"method": "r²SCAN", "program": "dft", "energy_above_hull_meV_per_atom": 6, "magnetic_order": "none"}, "notes_on_the_results": {"notes": ["Its lines under 50 cm⁻¹ aren't counted among the strongest, in the shares or in the efficiencies. They lie close to the laser's own line, and their areas go nearly as the inverse square of an unsure frequency. As calculated, and in percent of the strongest line above 50 cm⁻¹, the area is 1070 at 49 cm⁻¹.", "The line at 162 cm⁻¹ is 73% as strong as the strongest, so the calculation's error could make them change places.", "In the vibration at 726 cm⁻¹, with the largest move of an atom taken as 0.1 Å, the first-order changes of length include +0.01 to +0.04 Å for C–O (1.28 to 1.29 Å long), +0.01 to +0.04 Å for C–N (1.34 to 1.35 Å long), −0.05 to −0.01 Å for Ca–O (2.37 to 2.83 Å long, and changing most at 2.37) and −0.02 to −0.01 Å for Ca–N (2.45 to 2.46 Å long).", "For the three strongest lines above 50 cm⁻¹, the sites with at least 15% of the kinetic energy are: O1 (57%) and C1 (24%) in the A1 line at 726 cm⁻¹; Ca (42%) and O2 (20%) in the E line at 162 cm⁻¹; Ca (38%) and O2 (28%) in the E line at 78 cm⁻¹. An element's sites are numbered in the structure's order.", "Polar modes are given at their transverse frequencies, with only the Raman area that is scattered within about 15 cm⁻¹ of those. Their longitudinal and oblique waves scatter at other frequencies, up to 1613 cm⁻¹, and are left out of the lines, the total and the shares."]}, "run_times": {"this_property": ["r²SCAN DFPT Γ-point phonons, permittivity and Born charges with their ground state (42 atoms, 3×3×3 k-mesh, further k-points of its own for the field's response): 2.7 min on 16 vCPUs (AMD EPYC).", "r²SCAN DFPT Raman tensors and χ⁽²⁾ with their ground state (42 atoms, 2×2×2 k-mesh, 3×3×3 k-mesh for the density and further k-points of its own for the field's response): 97 s on 16 vCPUs (AMD EPYC).", "Together these used 69 vCPU-minutes."]}}